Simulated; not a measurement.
{"formula": "TiV2C3", "space_group": "C2/m", "property": "plasma frequency and Fermi velocity", "method": {"name": "r²SCAN", "program": "The DFT code and BoltzTraP2 26.3.1", "known_error": "In our tests on 28 metals, its plasma frequencies missed the measured ones by 13% in the median and were mostly too high, most of all in the magnets Fe and FeSn, at 1.7 and 2.6 times the measured."}, "notes": ["BoltzTraP2 interpolated the bands from 1550 irreducible k-points. The sums over the Fermi surface are at 300 K, without spin–orbit coupling. The plasma frequency is Drude's, unscreened. All electrons are taken to have one mean free path λ, which isn't calculated. Correlations that make electrons heavier are left out."], "structure": {"cell": {"a": 5.143, "b": 8.907, "c": 5.15, "beta": 109.42}, "sites": [["Ti", "4g", 0, 0.3332, 0], ["V", "2a", 0, 0, 0], ["V", "2d", 0, 0.5, 0.5], ["V", "4h", 0, 0.168, 0.5], ["C", "4i", 0.2438, 0, 0.742], ["C", "8j", 0.25, 0.1649, 0.2554]], "relaxed_in": "r²SCAN", "starting_structure": "a calculated one from the Alexandria database"}, "values": {"plasma_frequency_eV": 4.46, "rms_fermi_velocity_1e5_m_per_s": 3.94, "resistivity_times_mean_free_path_1e-16_ohm_m2": 10.4, "lowest_plasma_frequency_eV": 4.23, "highest_plasma_frequency_eV": 4.86, "resistivity_times_mean_free_path_along_best_axis_1e-16_ohm_m2": 8.79, "resistivity_times_mean_free_path_along_worst_axis_1e-16_ohm_m2": 11.7}, "ground_state": {"method": "r²SCAN", "program": "dft", "energy_above_hull_meV_per_atom": 44, "magnetic_order": "none"}, "notes_on_the_results": {"notes": ["The plasma frequency is 4.86 eV at 15° from [101], 4.26 along b and 4.23 at 15° from [10−1], with a root mean square of 4.46. On their own k-mesh, these sums have 0.45 states per eV and atom at the Fermi level.", "The resistivity times λ is 8.79 × 10⁻¹⁶ Ω m² at 16° from the normal to the ab plane, 11.3 at 16° from a and 11.7 along b, with a harmonic mean of 10.4."]}, "run_times": {"this_property": ["r²SCAN single point with band energies, 5 runs (12 atoms, 448 k-points): from 10 s (bands at 205 k-points) to 27 s (bands at 1,550 k-points) on 16 vCPUs (AMD EPYC), summing to 75 s.", "BoltzTraP2, band interpolation and Boltzmann transport, 3 runs (12 atoms, 5 bands): from 4 s (205 irreducible k-points) to 11 s (1,550 irreducible k-points) on 4 vCPUs (Intel Xeon), summing to 19 s.", "Together these used 21 vCPU-minutes."]}}